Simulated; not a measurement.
{"material": "amorphous Zr₀.₉Sc₀.₁O₁.₁₉N₀.₅₁ on GaN", "family": "amorphous insulators on GaN and silicon carbide", "design": {"channel": "GaN", "host": "Zr", "guest": "Sc", "share": 0.1, "nitrogen": 0.3}, "what": "one cell of amorphous Zr₀.₉Sc₀.₁O₁.₁₉N₀.₅₁", "formula": "Sc4Zr35N20O46", "method": "Quenched from the melt with the learned potential PET-MAD, which also gave the vibrations, and relaxed with its cell in r²SCAN (our DFT code). The gap with vibrations is from one snapshot, so its difference from the gap at rest is noisy. A gap is at Γ. It passes over one filled level for every 20 anions, and up to as many empty ones that are spread over fewer than ten atoms. The optical permittivity is from r²SCAN in VASP.", "check_against_measurements": {"summary": "Barriers for holes were compared with 18 photoemission values from three groups, mostly of simple oxides on GaN. A change of insulator within one group's values was 0.63 eV off, against 1.03 eV for predicting no change, but among the metal oxides alone it was hardly better than predicting no change. Barriers for electrons failed the same check (1.6 eV off, no better than no change), and oxynitrides, the interface's own dipole and the other properties are unchecked.", "properties": {"barrier for holes": {"bar": "missed, with an error in a change of 0.63 eV, where 0.5 was allowed and predicting no change gives 1.03", "least_change_taken_as_resolved": "0.65 eV"}}, "failed": {"barrier for electrons": "an error in a change of 1.63 eV, against a bar of 0.50 and 1.60 for predicting no change"}}, "known_limit": "Against 12 measured cases on GaN and SiC, ten of this method's conduction edges were within about 0.8 eV, as often high as low. MgO's was about 3 eV too low, and that of an oxide of Al and Ti 1.5 eV too high. So a change in the barrier for electrons between insulators was no better than predicting none.", "caveats": ["By our own rule, a cell is partly crystallised if its cations' strongest Bragg peak is over half a perfect crystal's. Glassy ones have 0.15 to 0.4 of it, and some lie between.", "The hybrid's gaps of these glasses can miss those of real films by about 2 eV either way. Silica's is 9.9 eV against a measured 8.9 (Afanas'ev and Stesmans, 2000), and MgO's barriers on GaN are 2.3 eV for holes and 0.1 for electrons, against a measured 1.2 and 2.8 (Supardan and colleagues, 2019)."], "quench_ps": 14.1, "partly_crystallised": false, "density_g_cm3": 5.496, "optical_permittivity_zz": 5.721, "gap_ev": {"r2scan": 3.021, "hse06": 3.831, "dielectric_dependent_pbe0": 3.983, "dielectric_dependent_pbe0_with_vibrations": 3.673}, "cations": {"Sc": {"anions_around": 6.5, "median_bond_angstrom": 2.159}, "Zr": {"anions_around": 6.514, "median_bond_angstrom": 2.169}}, "largest_force_left_ev_angstrom": 0.041, "structure_from_learned_potential": {"lattice_angstrom": [[11.005, 0.0, 0.0], [0.0, 11.005, 0.0], [0.0, 0.0, 11.005]], "sites_fractional": [["Zr", 0.4654, 0.3927, 0.1922], ["N", 0.7961, 0.3264, 0.6748], ["Zr", 0.0403, 0.4185, 0.9351], ["Zr", 0.1992, 0.8425, 0.8068], ["Sc", 0.0536, 0.7278, 0.0134], ["Zr", 0.2246, 0.6279, 0.383], ["O", 0.2941, 0.9934, 0.8882], ["Zr", 0.9689, 0.7895, 0.4772], ["Zr", 0.9591, 0.2497, 0.6418], ["O", 0.5962, 0.6568, 0.9517], ["Zr", 0.8766, 0.0161, 0.974], ["O", 0.7364, 0.6931, 0.1346], ["N", 0.3884, 0.165, 0.4935], ["O", 0.4118, 0.4857, 0.0365], ["O", 0.0281, 0.7936, 0.8397], ["O", 0.9545, 0.8725, 0.0684], ["O", 0.5407, 0.3874, 0.6062], ["Zr", 0.3543, 0.1269, 0.2953], ["N", 0.2088, 0.2815, 0.9739], ["N", 0.3559, 0.9478, 0.3902], ["O", 0.8686, 0.1086, 0.7989], ["Zr", 0.3751, 0.3321, 0.93], ["N", 0.0565, 0.0829, 0.9627], ["Sc", 0.8444, 0.2977, 0.1402], ["Zr", 0.7317, 0.2522, 0.8402], ["O", 0.0441, 0.2874, 0.8015], ["Zr", 0.719, 0.5694, 0.2833], ["O", 0.5725, 0.6349, 0.6135], ["O", 0.3961, 0.9515, 0.6417], ["N", 0.272, 0.7565, 0.2487], ["O", 0.7613, 0.8987, 0.8751], ["N", 0.7211, 0.4725, 0.4629], ["Zr", 0.7268, 0.5378, 0.983], ["N", 0.1394, 0.1257, 0.3879], ["Zr", 0.7693, 0.0083, 0.6732], ["N", 0.3061, 0.4512, 0.5184], ["Zr", 0.189, 0.5295, 0.6699], ["Zr", 0.7018, 0.4863, 0.6735], ["Zr", 0.0249, 0.5363, 0.1877], ["O", 0.573, 0.6467, 0.3616], ["O", 0.6501, 0.4559, 0.1422], ["O", 0.0229, 0.349, 0.1149], ["Zr", 0.1869, 0.3222, 0.4404], ["Zr", 0.6126, 0.1161, 0.1343], ["O", 0.7161, 0.2291, 0.2589], ["Zr", 0.4785, 0.0315, 0.8099], ["O", 0.3647, 0.5426, 0.272], ["N", 0.2417, 0.0301, 0.1656], ["Zr", 0.1541, 0.8984, 0.288], ["O", 0.5316, 0.3687, 0.3622], ["O", 0.7574, 0.1642, 0.0176], ["O", 0.4901, 0.8364, 0.8384], ["O", 0.8705, 0.459, 0.2639], ["Zr", 0.383, 0.292, 0.6379], ["Zr", 0.9552, 0.11, 0.3771], ["O", 0.9199, 0.0799, 0.5656], ["N", 0.8303, 0.7031, 0.3771], ["N", 0.0412, 0.7182, 0.2357], ["O", 0.6186, 0.8885, 0.6196], ["O", 0.7316, 0.945, 0.1219], ["Zr", 0.1169, 0.1747, 0.1056], ["O", 0.7733, 0.5959, 0.8117], ["O", 0.2925, 0.2998, 0.2726], ["N", 0.4749, 0.2387, 0.0881], ["Zr", 0.6923, 0.2865, 0.4366], ["Zr", 0.1761, 0.1497, 0.8252], ["N", 0.2787, 0.7023, 0.7114], ["O", 0.3792, 0.6932, 0.4747], ["O", 0.1456, 0.866, 0.4723], ["O", 0.8542, 0.831, 0.6159], ["O", 0.8483, 0.3718, 0.9589], ["Zr", 0.3416, 0.9202, 0.0512], ["N", 0.9497, 0.9275, 0.3439], ["Zr", 0.5255, 0.0125, 0.4901], ["Sc", 0.6907, 0.7502, 0.5073], ["O", 0.3046, 0.4265, 0.77], ["Zr", 0.9263, 0.484, 0.4653], ["N", 0.3797, 0.1944, 0.7982], ["Zr", 0.486, 0.5169, 0.473], ["O", 0.8579, 0.5915, 0.6025], ["N", 0.6304, 0.1142, 0.759], ["O", 0.4758, 0.8042, 0.1281], ["Zr", 0.3091, 0.631, 0.0927], ["O", 0.6063, 0.8718, 0.3928], ["O", 0.9216, 0.5821, 0.021], ["Zr", 0.8554, 0.8231, 0.2171], ["O", 0.5215, 0.0001, 0.9993], ["O", 0.1951, 0.2083, 0.6231], ["O", 0.5327, 0.078, 0.2937], ["N", 0.238, 0.7803, 0.9883], ["Zr", 0.4488, 0.7947, 0.3191], ["O", 0.0817, 0.637, 0.516], ["N", 0.154, 0.5498, 0.0498], ["Sc", 0.9133, 0.6797, 0.7513], ["O", 0.9444, 0.1443, 0.1902], ["O", 0.6304, 0.4081, 0.8518], ["Zr", 0.6271, 0.826, 0.9938], ["O", 0.1099, 0.4718, 0.3422], ["O", 0.8877, 0.2836, 0.4367], ["N", 0.0566, 0.3969, 0.5673], ["Zr", 0.4481, 0.7665, 0.6757], ["O", 0.0482, 0.5473, 0.7923], ["O", 0.682, 0.1124, 0.5148], ["Zr", 0.2368, 0.0311, 0.5403], ["O", 0.1495, 0.992, 0.704]]}, "structure_after_r2scan": {"lattice_angstrom": [[10.966, 0.222, -0.345], [0.222, 10.862, -0.318], [-0.345, -0.318, 11.156]], "sites_fractional": [["Zr", 0.4268, 0.3754, 0.2053], ["N", 0.7968, 0.3102, 0.6698], ["Zr", 0.0383, 0.407, 0.9389], ["Zr", 0.1832, 0.8405, 0.8054], ["Sc", 0.0524, 0.6934, 0.9838], ["Zr", 0.2115, 0.6519, 0.397], ["O", 0.2969, 0.9841, 0.8786], ["Zr", 0.9686, 0.8064, 0.4714], ["Zr", 0.9742, 0.2613, 0.6213], ["O", 0.5854, 0.6469, 0.9462], ["Zr", 0.8856, 0.0065, 0.9861], ["O", 0.7221, 0.6822, 0.1381], ["N", 0.3696, 0.1825, 0.508], ["O", 0.4109, 0.4819, 0.0606], ["O", 0.0137, 0.7869, 0.8301], ["O", 0.9839, 0.8551, 0.0921], ["O", 0.5649, 0.381, 0.5724], ["Zr", 0.3374, 0.1122, 0.3059], ["N", 0.2023, 0.2784, 0.9735], ["N", 0.3629, 0.9565, 0.4033], ["O", 0.8347, 0.0729, 0.8067], ["Zr", 0.3698, 0.3297, 0.9356], ["N", 0.0568, 0.0658, 0.9478], ["Sc", 0.8358, 0.2996, 0.1267], ["Zr", 0.7276, 0.2501, 0.8301], ["O", 0.0313, 0.2756, 0.7987], ["Zr", 0.7124, 0.553, 0.2788], ["O", 0.5759, 0.6357, 0.6149], ["O", 0.3946, 0.9552, 0.6434], ["N", 0.2671, 0.7591, 0.2526], ["O", 0.7762, 0.8519, 0.9069], ["N", 0.7376, 0.4833, 0.4672], ["Zr", 0.7274, 0.5335, 0.9756], ["N", 0.1306, 0.117, 0.3743], ["Zr", 0.7749, 0.0348, 0.6372], ["N", 0.3196, 0.4571, 0.5368], ["Zr", 0.1987, 0.5309, 0.689], ["Zr", 0.7181, 0.4906, 0.668], ["Zr", 0.0335, 0.5276, 0.1992], ["O", 0.5759, 0.6526, 0.3649], ["O", 0.6955, 0.4341, 0.1245], ["O", 0.0185, 0.3407, 0.1183], ["Zr", 0.2027, 0.3291, 0.4606], ["Zr", 0.6138, 0.1156, 0.1372], ["O", 0.7477, 0.2106, 0.2645], ["Zr", 0.4794, 0.0341, 0.8095], ["O", 0.3632, 0.5424, 0.2993], ["N", 0.24, 0.0208, 0.1602], ["Zr", 0.1255, 0.8913, 0.2584], ["O", 0.5643, 0.395, 0.3307], ["O", 0.7471, 0.1598, 0.0115], ["O", 0.508, 0.8384, 0.8308], ["O", 0.8814, 0.467, 0.2788], ["Zr", 0.43, 0.2936, 0.6562], ["Zr", 0.9421, 0.1177, 0.3507], ["O", 0.9251, 0.0859, 0.5472], ["N", 0.8262, 0.7057, 0.3789], ["N", 0.0416, 0.7056, 0.2796], ["O", 0.6294, 0.904, 0.6267], ["O", 0.7337, 0.9382, 0.129], ["Zr", 0.1167, 0.1655, 0.0942], ["O", 0.7913, 0.591, 0.8188], ["O", 0.2857, 0.2946, 0.2793], ["N", 0.4818, 0.2437, 0.0747], ["Zr", 0.7045, 0.2961, 0.4378], ["Zr", 0.1737, 0.1431, 0.8134], ["N", 0.2785, 0.7068, 0.7127], ["O", 0.3838, 0.7092, 0.4813], ["O", 0.1503, 0.8615, 0.4496], ["O", 0.8527, 0.8563, 0.6067], ["O", 0.85, 0.3607, 0.9467], ["Zr", 0.3419, 0.9189, 0.0431], ["N", 0.9357, 0.932, 0.3345], ["Zr", 0.5187, 0.0226, 0.5105], ["Sc", 0.6922, 0.7506, 0.5032], ["O", 0.3356, 0.4291, 0.7755], ["Zr", 0.9336, 0.514, 0.4711], ["N", 0.3635, 0.1891, 0.7994], ["Zr", 0.4842, 0.5241, 0.4662], ["O", 0.849, 0.6196, 0.6149], ["N", 0.5899, 0.1478, 0.7221], ["O", 0.4696, 0.8015, 0.1327], ["Zr", 0.3096, 0.6392, 0.102], ["O", 0.5998, 0.8834, 0.4024], ["O", 0.9219, 0.5757, 0.0373], ["Zr", 0.8539, 0.8039, 0.213], ["O", 0.521, 0.995, 0.0025], ["O", 0.1653, 0.1949, 0.6214], ["O", 0.5169, 0.1015, 0.284], ["N", 0.2343, 0.774, 0.9843], ["Zr", 0.447, 0.7985, 0.3239], ["O", 0.0761, 0.654, 0.5303], ["N", 0.1575, 0.5481, 0.0703], ["Sc", 0.8499, 0.7475, 0.7608], ["O", 0.9482, 0.1194, 0.1574], ["O", 0.6309, 0.4124, 0.833], ["Zr", 0.6224, 0.8166, 0.9989], ["O", 0.1223, 0.4773, 0.3576], ["O", 0.8996, 0.2938, 0.4409], ["N", 0.0678, 0.4157, 0.5771], ["Zr", 0.4421, 0.7656, 0.6714], ["O", 0.0874, 0.5409, 0.8328], ["O", 0.6752, 0.122, 0.4978], ["Zr", 0.2247, 0.0265, 0.5348], ["O", 0.1431, 0.9787, 0.6914]]}, "run_times": ["r²SCAN and HSE06 on the channel's crystal in our DFT code (4 atoms): 11 s on 16 vCPUs (Intel Xeon).", "melt, quench and vibrations of the glass with PET-MAD, 6 runs (105 atoms): 1,073 to 1,722 s each on 4 vCPUs (AMD EPYC, Intel Xeon).", "r²SCAN relaxation of the glass in our DFT code, 6 runs (105 atoms): 240 to 597 s each on 16 vCPUs (Intel Xeon).", "levels of the glass in our DFT code, once with HSE06 and twice with dielectric-dependent PBE0, 6 runs (105 atoms): 336 to 486 s each on 16 vCPUs (Intel Xeon).", "melt and quench of the insulator on the channel with PET-MAD, 10 runs (284 atoms): 805 to 1,243 s each on 16 vCPUs (AMD EPYC, Intel Xeon).", "r²SCAN relaxation of the stack in our DFT code, 10 runs (374 atoms): 379 to 1,194 s each on 16 vCPUs (Intel Xeon)."]}